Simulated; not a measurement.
{"guest": "Cl", "face": "CoAl(110)", "about": "Cl on the face and between the atoms under it. That bears on whether it gathers at the face of a growing film of CoAl, or is buried in it. The face was cut from the crystal with a = 2.84 Å, with Al and Co outermost. It's the face that NiAl and RhAl have lowest in rev-vdW-DF2, and its surface energy is 5% above that of CoAl's own lowest, (210), at the middle of the film's range of chemical potentials. In r²SCAN+rVV10 a thinner clean slab has a lower magnetic state, which isn't used.", "coverage": "1 Cl atom in the cell, or 1.5 on each nm²", "method": "Plane-wave PAW DFT in VASP 6.6.1, with its usual datasets at 450 eV. rev-vdW-DF2 made the structures, from the proposals of the learned potential PET-MAD. RPBE, BEEF-vdW and r²SCAN+rVV10 are single points on those, with all lengths scaled to each one's own lattice. The face is an ideal one, in a small cell with no other defect, and energies are electronic unless they say otherwise. The slab is Al36Co36, 10.1 Å thick with its lowest 24 atoms held, in a cell of 0.68 nm² by 23.5 Å. Its k-mesh is 3×3 for structures and 4×4 shifted for energies, which are extrapolated from a Gaussian smearing of 0.2 eV, and have a dipole correction. The slab's runs have no spin, and each state was tested for a magnet from one start in rev-vdW-DF2. Against rev-vdW-DF2's, lengths are +1.3% in RPBE, +0.7% in BEEF-vdW, -0.7% in r²SCAN+rVV10. A depth is measured from the surface that a ball of radius 4 Å traces as it rolls over the film's nuclei. An atom is on the face where that is negative, shallow down to 2.15 Å, and deep from there to 4.3 Å.", "search": "PET-MAD relaxed 116 starts of the atom, on the face and under it, and found 12 minima that leave the other atoms on their sites. DFT relaxed the lowest few of each zone, and also started in up to three shallow holes where PET-MAD has no minimum. A zone's state is the lowest that ended there. Any structure in which whole planes of the film had slid was set aside, even if lower, since these values are for the unfaulted film. PET-MAD then tried 28 bands between near minima, and 48 pushes of the atom. A top is the highest saddle that DFT converged on the lowest route that was found between two states, and was followed down on both sides. A route may begin at any site on the face whose depth is less than −0.8 Å, since moves along the face are taken to be easier. A lower state or route may exist, and a hop this near the face needn't have the bulk's barrier. Last, as a test, each buried state with a film atom over 0.6 Å off its clean site was shaken at random, by about 0.08 Å an atom, and relaxed again. One such shake can miss an unstable state.", "known_errors": ["Our check against measurements, mostly quoted ones, had only lone atoms in pure metals, with no halogen and only two on a lattice site. It added the interstitials' zero-point energies. For the deepest H's energy against the enthalpy of solution in the bulk, in 14 cases (H), rev-vdW-DF2 was off by a mean 0.11 eV (24% of their mean size), and by 21% in the changes between them, which met our mark. The first figure is 42% in RPBE, 52% in BEEF-vdW and 23% in r²SCAN+rVV10. For the face's state against the deepest, beside the enthalpy of segregation, in 15 cases (C, S, Si and H), rev-vdW-DF2 was off by a mean 0.29 eV (23% of their mean size), and by 56% in the changes between them, which missed our mark. The first figure is 25% in RPBE, 25% in BEEF-vdW and 30% in r²SCAN+rVV10. Those on a lattice site were off by 0.70 eV (50%) and 0.75 eV (79%), against measurements that we had marked beforehand as weak.", "For the barriers against measured ones, most of which are of diffusion in the bulk and were set beside the inner hop's, in 15 cases (C, H, N and O), rev-vdW-DF2 was off by a mean 0.24 eV (18% of their mean size), and by 34% in the changes between them, which missed our mark. The first figure is 17% in RPBE, 19% in BEEF-vdW and 19% in r²SCAN+rVV10.", "In random samples, the differences between a case's states and tops moved by a mean 0.01 eV (1% of their mean size) and at most 0.10 eV, in 174 cases, with two more k-points each way in rev-vdW-DF2. Lone atoms' formation energies then moved by a mean 0.01 eV (1% of their mean size) and at most 0.14 eV, in 171 cases. The Bader charges' grid wasn't tested.", "Our DFT code, a second code with its own datasets, differed on the energies between states and tops by a mean 0.02 eV (1% of their mean size) and at most 0.14 eV, in 122 cases, and in r²SCAN+rVV10 by a mean 0.02 eV (1% of their mean size) and at most 0.15 eV, in 122 cases. It didn't repeat the formation energies.", "On lattice sites, a larger slab moved those differences in rev-vdW-DF2 by a mean 0.11 eV (13% of their mean size) and at most 0.53 eV, in 18 cases, and the formation energies by a mean 0.09 eV (5% of their mean size) and at most 0.59 eV, in 20 cases.", "Between the atoms, a larger slab moved those differences in rev-vdW-DF2 by a mean 0.08 eV (4% of their mean size) and at most 0.37 eV, in 9 cases, and the formation energies by a mean 0.05 eV (4% of their mean size) and at most 0.20 eV, in 9 cases.", "With three times the starts, on the same potential, 1 of 119 states and 1 of 15 tops were new or over 0.05 eV lower."], "states": {"on the face": {"formation_energy_eV": {"from": "HCl less ½ H2, in the gas", "rev-vdW-DF2": -1.53, "RPBE": -1.04, "BEEF-vdW": -1.32, "r²SCAN+rVV10": -1.62, "range": "0.58 eV, 42% of their mean size", "signs": "agree"}, "in_rev-vdW-DF2": {"depth_Å": -2.09, "height_over_the_clean_face's_outermost_atoms_Å": 1.69, "nearest_neighbours_Å": {"Co": [2.34, 2.34], "Al": [2.4]}, "bader_charge_e": -0.65, "largest_move_of_a_film_atom_Å": 0.13, "strain_energy_of_the_film_without_its_guests_on_the_structures_mesh_eV": 0.14, "wavenumbers_cm-1": "117 129 230", "it_and_its_neighbours_Å": "Cl 0.00 0.00 1.69; Co 0.92 -1.11 -0.15; Co 0.01 1.45 -0.15; Al -1.57 -0.56 -0.03"}}, "shallow": "No minimum was found that leaves the other atoms on their sites. DFT's starts there ended 2 on the face and 1 deep. The lowest structure at that depth, with one of the film's atoms moved by over 1.5 Å, lies +5.52 eV from the state on the face, in rev-vdW-DF2 on the structures' mesh.", "deep": {"formation_energy_eV": {"from": "HCl less ½ H2, in the gas", "rev-vdW-DF2": 6.72, "RPBE": 7.28, "BEEF-vdW": 7.18, "r²SCAN+rVV10": 7.74, "range": "1.02 eV, 14% of their mean size", "signs": "agree"}, "energy_over_that_on_the_face_eV": {"rev-vdW-DF2": 8.25, "RPBE": 8.32, "BEEF-vdW": 8.5, "r²SCAN+rVV10": 9.36, "range": "1.11 eV, 13% of their mean size", "signs": "agree"}, "in_rev-vdW-DF2": {"depth_Å": 3.08, "height_over_the_clean_face's_outermost_atoms_Å": -3.0, "nearest_neighbours_Å": {"Co": [2.01, 2.22, 2.45], "Al": [2.15, 2.15]}, "bader_charge_e": -1.19, "largest_move_of_a_film_atom_Å": 1.13, "strain_energy_of_the_film_without_its_guests_on_the_structures_mesh_eV": 3.87, "wavenumbers_cm-1": "182 339 428", "it_and_its_neighbours_Å": "Cl 0.00 0.00 -3.00; Co 0.35 0.12 -1.03; Al -0.40 1.67 -4.30; Al 0.75 -1.54 -4.30; Co -1.79 -0.63 -4.15; Co 2.05 0.72 -4.13"}}}, "doubts": ["Some of these results are doubtful; see the notes after them."], "notes_on_the_results": {"doubts": ["The deep state is 0.05 eV lower with spin in rev-vdW-DF2, with a moment of 2.6 μB. Every method's energy includes that gain, and the structure wasn't relaxed with it.", "The top before the deep state is 0.09 eV lower with spin in rev-vdW-DF2, with a moment of 4.4 μB. Every method's energy includes that gain, and the structure wasn't relaxed with it.", "The top before the deep state is mainly a motion of other atoms than the one that goes in, so its prefactors are rough."]}, "run_times": ["rev-vdW-DF2 single points on a crystal at several volumes in VASP (2 atoms): 338 s on 16 vCPUs (AMD EPYC).", "RPBE single points on a crystal at several volumes in VASP (2 atoms): 24 s on 16 vCPUs (AMD EPYC).", "BEEF-vdW single points on a crystal at several volumes in VASP (2 atoms): 388 s on 16 vCPUs (AMD EPYC).", "r²SCAN+rVV10 single points on a crystal at several volumes in VASP (2 atoms): 83 s on 16 vCPUs (AMD EPYC).", "a search with the learned potential PET-MAD, 5 runs (72 to 73 atoms): 23 to 2,817 s each on 16 vCPUs (AMD EPYC).", "rev-vdW-DF2 relaxation of a slab in VASP, with the learned potential PET-MAD choosing the steps, 13 runs (72 to 73 atoms): 392 to 16,220 s each on 16 vCPUs (AMD EPYC, Intel Xeon).", "rev-vdW-DF2 single point on a slab in VASP, with Bader's charges by critic2, 4 runs (72 to 73 atoms): 496 to 924 s each on 16 vCPUs (AMD EPYC).", "RPBE, BEEF-vdW and r²SCAN+rVV10 single points on a slab in VASP, 4 runs (72 to 73 atoms): 3,101 to 3,641 s each on 16 vCPUs (AMD EPYC, Intel Xeon).", "rev-vdW-DF2 test for spin in VASP (72 atoms): 4,205 s on 16 vCPUs (Intel Xeon).", "rev-vdW-DF2 test for spin, force constants of a guest, and single point without it in VASP, 3 runs (73 atoms): 2,319 to 10,062 s each on 16 vCPUs (AMD EPYC).", "rev-vdW-DF2 search for a saddle in VASP, with the learned potential PET-MAD choosing the steps, 2 runs (73 atoms): 1,835 to 2,651 s each on 16 vCPUs (AMD EPYC, Intel Xeon).", "rev-vdW-DF2 relaxations from a saddle's two sides in VASP, with the learned potential PET-MAD choosing the steps, 2 runs (73 atoms): 2,741 to 3,718 s each on 16 vCPUs (AMD EPYC).", "rev-vdW-DF2 band between two minima in VASP, with the learned potential PET-MAD choosing the steps (73 atoms): 7,169 s on 32 vCPUs (AMD EPYC).", "rev-vdW-DF2 relaxation of a molecule, and its single points in four functionals, in VASP, 2 runs (2 atoms): 132 to 182 s each on 16 vCPUs (AMD EPYC)."]}